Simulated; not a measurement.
{"formula": "CaLaCrSnO6", "space_group": "Pc", "property": "orbital make-up of the electronic states", "method": {"name": "r²SCAN+U (U = 1 eV on Cr), with Löwdin's projections of the states", "program": "our DFT code", "known_error": "In our tests on eleven compounds of Cr to Ni, VASP's U, which acts on other orbitals than our DFT code's, gave the d states 1 to 9 points more of the valence edge, in one made the lowest empty state another band's, and moved the d states' centre up by up to 0.4 eV and the anion's p down by up to 0.6 in the five where those were compared, while another choice of orbitals often changes a share by 10 to 60% of itself."}, "notes": ["Our DFT code projects the states on free atoms' orbitals, made orthogonal by Löwdin's method, and our own script averages over energy, so counts and shares are approximate.", "A shell's centre is the mean energy of the middle 80% of its filled states, over all its element's atoms, and its marks are the means around their 10% and 90% points. Its count includes its share of the bonds, so a formally empty shell has one too.", "What a shell has below the lowest energy that is counted, as in the 2s bands of N, O and F, is left out, so its count can be short.", "Energies are from the valence-band top, and states are counted down to −12 eV, or −17 for Sn 5s. A shell may have gaps between its marks, so its centre is a mean and needn't be a level. Weight in a distant band can pull a mark far out, and the centre too.", "The U lowers the filled states of the shell that it acts on and raises the empty ones, so these figures depend on its size.", "The shares of the highest filled and the lowest empty state are means over any states that are degenerate with them. Those within 0.3 eV can differ, since a flatter band nearby can outweigh that state.", "The rest of the states lies in shells that aren't named, such as most elements' outer s, or in no orbital, as between the atoms. Most metals' empty p shells aren't projected on, so their neighbours' counts and shares take in part of that weight.", "The empty d shell of Ca is projected on for the shares, and not for the counts.", "The d shells of Ca and La are wide enough to take in part of the neighbours' states, so their weight in the filled states can be too high.", "The f shell of La is empty in the free atom, so its count is mixed in from other states, and its weight in the filled states depends much on the projection.", "These states are calculated without spin–orbit coupling, which would split Sn 5p.", "The remaining notes are on the crystal's structure and ground state.", "In our tests on oxides, the gap in r²SCAN with a U missed measured ones by 0.5 eV on average, and was about as often too wide as too narrow.", "r²SCAN+U can choose the wrong magnetic order, or give one to a crystal that really has none."], "values": {"filled_shells": {"La 5d": {"electrons_per_atom": 1.2, "centre_eV": -3.43, "lower_mark_eV": -5.4, "upper_mark_eV": -1.7}, "La 4f": {"electrons_per_atom": 0.2, "centre_eV": -2.52, "lower_mark_eV": -4.8, "upper_mark_eV": -1.3}, "Cr 3d": {"electrons_per_atom": 4.1, "centre_eV": -2.22, "lower_mark_eV": -4.8, "upper_mark_eV": -0.3}, "Sn 5s": {"electrons_per_atom": 0.6, "centre_eV": -7.4, "lower_mark_eV": -7.7, "upper_mark_eV": -5.9}, "Sn 5p": {"electrons_per_atom": 0.9, "centre_eV": -4.81, "lower_mark_eV": -5.5, "upper_mark_eV": -2.8}, "O 2p": {"electrons_per_atom": 5.0, "centre_eV": -2.92, "lower_mark_eV": -5.3, "upper_mark_eV": -1.4}}, "shares_within_0.3_eV_of_the_valence_band_top_percent": {"Cr 3d": 55, "O 2p": 40, "La 5d": 1, "Ca 3d": 1, "the rest": 3}, "shares_within_0.3_eV_of_the_conduction_band_bottom_percent": {"Cr 3d": 58, "O 2p": 14, "Sn 5s": 12, "La 4f": 1, "La 5d": 1, "the rest": 14}, "shares_of_the_highest_filled_state_percent": {"Cr 3d": 53, "O 2p": 43, "La 5d": 1, "Ca 3d": 1, "La 4f": 1, "the rest": 2}, "shares_of_the_lowest_empty_state_percent": {"Cr 3d": 59, "Sn 5s": 13, "O 2p": 12, "La 5d": 1, "La 4f": 1, "the rest": 14}, "other_spins_edge_below_the_valence_band_top_eV": 1.26, "other_spins_edge_above_the_conduction_band_bottom_eV": 0.64, "top_and_bottom_have_opposite_spins": false}, "structure": {"cell": {"a": 5.531, "b": 5.615, "c": 9.597, "beta": 124.97}, "sites": [["Ca", "2a", 0, 0.2024, 0], ["La", "2a", 0.4782, 0.287, 0.4991], ["Cr", "2a", 0.2375, 0.2501, 0.7501], ["Sn", "2a", 0.7362, 0.2501, 0.2484], ["O", "2a", 0.0748, 0.035, 0.294], ["O", "2a", 0.3906, 0.4597, 0.2013], ["O", "2a", 0.4785, 0.0417, 0.7052], ["O", "2a", 0.5758, 0.2722, 0.9956], ["O", "2a", 0.909, 0.2225, 0.5031], ["O", "2a", 0.9938, 0.4536, 0.7973]], "relaxed_in": "r²SCAN+U (U = 1 eV on Cr)", "starting_structure": "a calculated one from the Alexandria database"}, "ground_state": {"method": "r²SCAN+U", "program": "our DFT code", "energy_above_hull_meV_per_atom": 33, "magnetic_order": "ferromagnetic"}, "notes_on_the_results": {"notes": ["The remaining notes are on the crystal's structure and ground state.", "The gap depends on the magnetic order: on the k-points of the final runs in r²SCAN+U, an order with opposed spins at +1.3 meV per Cr has a gap about 0.3 eV wider than the given order's."]}, "run_times": {"this_property": ["Our DFT code, r²SCAN+U single point with density of states, 2 runs (20 atoms, 100 k-points, 700-point k-mesh for the density of states, spin-polarised): 2.5 to 2.8 min each on 16 vCPUs (AMD EPYC).", "Of these, the runs added for the analysis of the shells (methods run: r²SCAN+U) used 39 vCPU-minutes.", "Of these, the runs added for the analysis of the band edges (methods run: r²SCAN+U) used 45 vCPU-minutes.", "A calculation may also rest on runs that weren't added for it."]}}